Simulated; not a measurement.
{"formula": "CePd2Sn2", "space_group": "P2_1/m", "property": "vacancy", "of": {"defect": "Ce vacancy", "charge": 0}, "method": {"name": "r²SCAN supercell, relaxed in a fixed cell", "program": "dft", "known_error": "In 25 pure metals the vacancy's energy was 0.3 eV from the measured one on average and up to 1.1 eV off; no alloy or metallic compound was checked, and of magnetic compounds only two oxides, whose O vacancies were 0.3 and 0.9 eV too high."}, "notes": ["It is in an antiferromagnetic supercell of 60 atoms that repeats every 9.3 Å.", "Without a U, a semilocal functional misjudges the 4f shell of Ce. So a vacancy that changes the number of 4f electrons may be 1 eV or more off, and in an oxide one that adds to them is probably too cheap.", "In the compound the chemical potential of Ce is at most its element's, and wherever it is lower, the vacancy costs less by as much.", "The values leave out spin–orbit coupling.", "The remaining notes are on the crystal's structure and ground state.", "r²SCAN leaves the 4f electron of trivalent Ce at the Fermi level, which can make an insulator a metal. A partly filled 4f shell has several states in r²SCAN, and a calculation can end in one that is up to 0.1 eV per atom above the lowest.", "r²SCAN can give a metal moments that are too large, or that the real one lacks, and can choose the wrong order."], "caution": "Some of these results are doubtful; see the notes after them.", "structure": {"cell": {"a": 4.64, "b": 4.617, "c": 10.503, "beta": 91.29}, "sites": [["Ce", "2e", 0.239, 0.25, 0.2446], ["Pd", "2e", 0.2558, 0.25, 0.6289], ["Pd", "2e", 0.7889, 0.25, 0.001], ["Sn", "2e", 0.2798, 0.25, 0.8767], ["Sn", "2e", 0.7499, 0.25, 0.5004]], "relaxed_in": "r²SCAN", "starting_structure": "a calculated one from the Materials Project"}, "values": {"formation_energy_with_its_atom_put_in_its_element_eV": 3.89, "the_same_with_no_atom_moved_eV": 4.01, "element_as": "fcc Ce (space group Fm-3m)", "change_of_net_moment_muB": 1.1}, "ground_state": {"method": "r²SCAN", "program": "dft", "energy_above_hull_meV_per_atom": 0, "magnetic_order": "antiferromagnetic", "kind_of_order_is_decided_in_this_method": false}, "notes_on_the_results": {"notes": ["The energy with no atom moved is rough, since it adds the gain by relaxing as found on the relaxation's coarser k-points.", "Relaxing moves the nearest atoms: 8 Pd by 0.04 Å outwards on average; 9 Sn by 0.05 Å inwards on average.", "The final run's finer k-points raised the vacancy's energy by 0.09 eV, which is included. A learned potential (PET-OMat) gave DFT its first guess. It finds the crystal itself ready to distort, which may be its own error, so it didn't look for other minima, and one may be lower.", "The remaining notes are on the crystal's structure and ground state.", "The crystal's relaxation began in space group P4/nmm with 10 atoms in the primitive cell, and didn't keep that symmetry.", "The magnetic order is undecided, since the lowest states are too close to rank with confidence."]}, "run_times": {"this_property": ["The learned potential PET-OMat, relaxations of a supercell with a vacancy (59 atoms, 1 defect position): 45 s on 16 vCPUs (AMD EPYC).", "r²SCAN relaxation in a fixed cell, 2 runs (12 k-points, spin-polarised): 39 min (60 atoms, 4 steps) and 91 min (59 atoms, 6 steps) on 16 vCPUs (AMD EPYC).", "r²SCAN single point, with its SCF unconverged, 2 runs (spin-polarised): 8.8 min (20 atoms, 360 k-points) and 44 min (59 atoms, 12 k-points) on 16 vCPUs (AMD EPYC).", "r²SCAN single point, with its SCF unconverged (59 atoms, 120 k-points, spin-polarised): 3.5 h on 32 vCPUs (AMD EPYC).", "r²SCAN single point, 4 runs (spin-polarised): from 10 min (20 atoms, 360 k-points) to 3.2 h (59 atoms, 120 k-points) on 32 vCPUs, summing to 7.1 h.", "r²SCAN single point (20 atoms, 36 k-points, spin-polarised): 4.0 min on 16 vCPUs (AMD EPYC).", "r²SCAN single point, out of memory (59 atoms, 120 k-points, spin-polarised): 11 s on 32 vCPUs (AMD EPYC).", "Together these used 388 vCPU-hours.", "Its runs, timed or not, include those on the perfect crystal, but not any shared ones behind its element's energy."]}}